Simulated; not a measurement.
{"formula": "NaTlIrF6", "space_group": "P-31c", "property": "magnetic ground state among collinear orders", "method": {"name": "r²SCAN", "program": "The DFT code, and the DFT code for spin–orbit coupling, in r²SCAN's locally collinear form", "known_error": "On insulators without a U in our tests, it told rightly whether a magnet has a net moment or is an antiferromagnet in 124 of 135, missed measured ordered moments by 0.4 μB on average, and gave an order to 9 of 22 that really have none. Its competing phases and elements may have used any of our builds. Put on one zero, their energies agreed within 0.13 meV per atom in nine of ten, but about one magnetic run in fifty ended in another state."}, "notes": ["The moments are spins alone, and a site's is that within a sphere whose radius is about 0.4 of its atom's shortest bond. That holds only a third to three quarters of a 4d or 5d ion's spin.", "The values with spin–orbit coupling rest on a further run, with no atom moved and the spins started along c. All the others leave it out.", "The ground state's two gaps alone don't show whether spin–orbit coupling has inverted the bands.", "The magnetic orders were compared without spin–orbit coupling, which is strong on Ir, and can change which is lowest."], "caution": "Some of these results are doubtful; see the notes after them.", "values": {"magnetic_order": "ferromagnetic", "kind_of_order_is_decided_in_this_method": false, "net_moment_μB_per_formula_unit": 1.0, "magnetisation_T": 0.071, "site_moments_μB": {"Ir": 0.53, "F": 0.04}, "with_spin_orbit": {"sizes_of_spin_moments_μB": {"Ir": 0.09}, "net_spin_moment_μB_per_formula_unit": 0.2}, "without_it_on_the_same_k_points": {"sizes_of_spin_moments_μB": {"Ir": 0.53}, "net_spin_moment_μB_per_formula_unit": 1.0}, "list_of_orders": [{"order": "parallel spins", "energy_meV_per_magnetic_atom": 0}, {"order": "spins opposed in none of the Ir–Ir pairs at 5.70 Å and half at 6.68 Å", "energy_meV_per_magnetic_atom": 0.1}, {"order": "spins opposed in none of the Ir–Ir pairs at 5.70 Å and all at 6.68 Å", "energy_meV_per_magnetic_atom": 0.1}, {"order": "spins opposed in 2/3 of the Ir–Ir pairs at 5.70 Å and 2/3 at 6.68 Å", "energy_meV_per_magnetic_atom": 0.3}]}, "structure": {"cell": {"a": 5.704, "c": 11.625}, "sites": [["Na", "2c", "1/3", "2/3", 0.25], ["Tl", "2b", 0, 0, 0], ["Ir", "2d", "2/3", "1/3", 0.25], ["F", "12i", 0.0471, 0.3889, 0.6554]], "relaxed_in": "r²SCAN", "starting_structure": "a calculated one from the Alexandria database"}, "ground_state": {"method": "r²SCAN", "program": "The DFT code, and the DFT code for spin–orbit coupling, in r²SCAN's locally collinear form", "energy_above_hull_meV_per_atom": 29}, "notes_on_the_results": {"notes": ["By their coarse meshes of k-points, the list's energies can be several meV off.", "The lowest orders that were compared lie within 1 meV per magnetic atom of each other, so in this method the crystal would order only below about 10 K, if at all, unless other pairs of spins couple more strongly.", "The magnetic order is undecided, since the lowest states are too close to rank with confidence. One of them has opposed spins and no net moment, and the values are for another.", "This is the lowest state found from seven collinear starts. The list's distances and energies, per Ir, are from rougher runs with fewer k-points, on the structure relaxed from parallel spins. The gap depends on the order: in r²SCAN and on the same k-points, another state, with opposed spins and no net moment, has a gap that is 0.08 eV wider. The list leaves out further states, from +0.3 up.", "Without a U, the gap in r²SCAN of a compound with moments on an open d shell can be several times too narrow.", "The two runs' gaps are 0.73 eV with the coupling and 0.45 eV without it. The gap with the coupling is given as it stands, so its difference from the ground state's own gap includes the change of PAW data.", "With spin–orbit coupling, Ir's spin density can point many ways within each atom, and r²SCAN has no unique form for that. The run with it takes the locally collinear form, which follows the spin's direction at each point. The gap and Ir's spin can depend strongly on that choice, and on the code. The projected form, which is the DFT code's default and takes only the spin along one axis, tends to give narrower gaps, and the multicollinear form wider ones. None is known to be the most accurate.", "The integral of the spin density's size, whatever its direction, is 1.07 μB per formula unit with the coupling and 1.08 without it."]}}